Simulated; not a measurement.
{"formula": "Na3Co2PdO6", "space_group": "C2", "property": "band gap", "method": {"name": "HSE06, without phonons or spin–orbit coupling", "program": "dft", "known_error": "In our tests on 44 magnetic insulators of 3d metals, HSE06 missed the measured gap, mostly an edge of absorption, by 0.7 eV on average, and was usually too wide."}, "notes": ["Those differ slightly, which adds to the error of any difference between the runs, and can by itself fail a check.", "Whether the gap is direct is judged in the zone of the magnetic cell, which is twice as large as the crystal's primitive cell and folds its bands.", "The remaining notes are on the crystal's structure and ground state.", "r²SCAN+U can choose the wrong magnetic order, or give one to a crystal that really has none.", "With a U, an order of the d orbitals can distort a crystal far more than it really does."], "structure": {"cell": {"a": 5.222, "b": 9.047, "c": 5.512, "beta": 108.47}, "sites": [["Na", "2a", 0, 0, 0], ["Na", "2a", 0, 0.3284, 0], ["Na", "2a", 0, 0.6642, 0], ["Co", "2b", 0, 0.164, 0.5], ["Co", "2b", 0, 0.8311, 0.5], ["Pd", "2b", 0, 0.4974, 0.5], ["O", "4c", 0.2188, 0.6688, 0.7003], ["O", "4c", 0.2341, 0.9875, 0.7001], ["O", "4c", 0.2482, 0.3361, 0.6991]], "relaxed_in": "r²SCAN+U (U = 2.3 eV on Co)", "starting_structure": "a calculated one from the Alexandria database"}, "values": {"band_gap_eV": 2.47, "gap_type": "indirect", "least_direct_gap_eV": 2.52, "sizes_of_the_largest_moments_within_atomic_spheres_μB": {"Co": 2.62}}, "ground_state": {"method": "r²SCAN+U", "program": "dft", "energy_above_hull_meV_per_atom": 23, "band_gap_eV": 1.62, "magnetic_order": "antiferromagnetic"}, "notes_on_the_results": {"notes": ["The remaining notes are on the crystal's structure and ground state.", "The crystal's relaxation began in space group C2/m with 12 atoms in the primitive cell, and didn't keep that symmetry.", "In r²SCAN+U, the closest state found with a higher spin on some of its Co lies 319 meV per such Co above the ground state. The balance between spin states depends strongly on the U, so the real crystal may be in another.", "Its low-spin Co has almost no moment, but its two spins fill different mixtures of the d orbitals. This method can give that near a spin crossover, and it may not be real.", "Its competing phases had fewer starts in their searches, so one with Co may have a lower state too, which would raise the energy above the hull."]}, "run_times": {"this_property": ["HSE06 single point with band energies (24 atoms, 32 k-points, bands at 8 k-points, spin-polarised): 8.2 min on 16 vCPUs (Intel Xeon).", "PBEsol+U single point (24 atoms, 18 k-points, spin-polarised): 28 s on 4 vCPUs (Intel Xeon).", "PBEsol+U single point (24 atoms, 18 k-points, spin-polarised): 9 s on 16 vCPUs (Intel Xeon).", "PBEsol+U search for the lowest filling of the orbitals (24 atoms, 18 k-points, spin-polarised, light settings): 12 min on 4 vCPUs (Intel Xeon).", "HSE06 single point with band energies (24 atoms, 32 k-points, bands at 8 k-points, spin-polarised): 21 min on 16 vCPUs (Intel Xeon).", "Together these used 8.7 vCPU-hours."]}}